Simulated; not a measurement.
{"formula": "CeFe4P12", "space_group": "Im-3", "property": "the elastic constants, and the bulk, shear and Young's moduli, in HSE06+D3", "method": {"name": "small strains in HSE06, starting from the crystal as relaxed in HSE06+D3", "program": "dft", "run_in": "HSE06+D3", "in_general": "The crystal is relaxed in HSE06, with D3 dispersion if its ground state is in HSE06+D3 or has layers, chains or molecules, and strained slightly along each independent direction, in its magnetic order. Each cell's atoms are relaxed on a coarse k-mesh, and r²SCAN's change of stress on a fine one corrects for that, except in magnetic, correlated or nearly gapless insulators. The moduli are Hill's means at 0 K. The DFT code relaxes the crystal and each strained cell's atoms, and gives the stresses. Our own scripts combine them and fit the constants."}, "values": {"bulk_modulus_in_HSE06+D3_in_GPa": 181, "shear_modulus_in_HSE06+D3_in_GPa": 158, "Young's_modulus_in_HSE06+D3_in_GPa": 367}, "structure": {"cell": {"a": 7.622}, "sites": [["Ce", "2a", 0, 0, 0], ["Fe", "8c", 0.25, 0.25, 0.25], ["P", "24g", 0, 0.1505, 0.3532]], "relaxed_in": "HSE06+D3", "starting_structure": "a calculated one from the Materials Project"}, "notes_on_the_results": {"notes": ["The DFT code strained the relaxed crystal in HSE06+D3. Its largest moment is 0.73 μB. Its stresses are corrected for a coarse k-mesh by runs of r²SCAN+rVV10.", "Elastic constants in GPa (atoms relaxed under strains of about 1%): C₁₁ = 409, C₁₂ = 67.6, C₄₄ = 150.", "A polycrystal, by Hill's mean: bulk modulus 181 GPa, shear modulus 158 GPa, Young's modulus 367 GPa, Poisson's ratio 0.16.", "Held at HSE06+D3's lattice and not its own, and with its atoms relaxed, r²SCAN+rVV10 gives a bulk modulus of 213 GPa and a shear modulus of 162 GPa."], "on_the_method": {"caveats": ["The DFT code strained the relaxed crystal in HSE06+D3. Its largest moment is 0.73 μB. Its stresses are corrected for a coarse k-mesh by runs of r²SCAN+rVV10."]}}, "run_times": {"this_calculation": ["r²SCAN+rVV10 relaxation in a fixed cell for the elastic constants, 6 runs (17 atoms, 256 k-points, spin-polarised, 4 steps): 31 s to 1.9 min each on 16 vCPUs, summing to 8.7 min.", "HSE06+D3 relaxation in a fixed cell for the elastic constants, 3 runs (17 atoms, 32 k-points, spin-polarised): from 6.7 min to 13 min (both of those: 5 steps) on 16 vCPUs, summing to 28 min.", "r²SCAN+rVV10 single point for the elastic constants, 6 runs (17 atoms, 32 k-points, spin-polarised): 58 s to 3.1 min each on 4 vCPUs (Intel Xeon), summing to 13 min.", "r²SCAN+rVV10 single point for the elastic constants, 6 runs (17 atoms, 256 k-points, spin-polarised): 18 s to 2.2 min each on 16 vCPUs, summing to 6.2 min.", "Together these used 12 vCPU-hours."]}}